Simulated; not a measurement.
{"formula": "Bi2GeTe4", "space_group": "R-3m", "property": "surface energy and band edges", "of": {"face": "(0 0 0 1)", "termination": "Te, with Bi at 1.74 Å beneath it as cut"}, "method": {"name": "r²SCAN+rVV10 on a slab, with HSE06 for the band edges that are marked so", "program": "dft", "known_error": "In our tests on ten faces, ionisation energies were on average 0.4 eV off in HSE06 and 0.8 in r²SCAN, and up to 1.1 and 1.7 too low (MgO), and seven faces' affinities 0.3 and 0.4 eV off on average, and up to 0.9 and 1.2; the surface energy is untested."}, "notes": ["Layers, chains or molecules can stay where the learned potential left them, with forces under the limit, so the outer atoms' moves are unsure.", "The cut breaks no bond between nearest neighbours.", "The slab is bare and stoichiometric. A learned potential (PET-OMat) chose its cut and starting positions, from which r²SCAN+rVV10 relaxed it, with its middle held. A reconstruction may have been missed.", "The remaining notes are on the crystal's structure and ground state.", "Without spin–orbit coupling, the gap in r²SCAN+rVV10 of a compound of Pb, Bi or Po can be far wider than the real one, as it is in PbTe and Bi₂Te₃.", "With spin–orbit coupling a gap in r²SCAN+rVV10 is usually too narrow, so it needn't be nearer the real one than the gap without."], "caution": "Some of these results are doubtful; see the notes after them.", "structure": {"cell": {"a": 4.335, "c": 41.924}, "sites": [["Bi", "6c", 0, 0, 0.4225], ["Ge", "3a", 0, 0, 0], ["Te", "6c", 0, 0, 0.1308], ["Te", "6c", 0, 0, 0.294]], "relaxed_in": "r²SCAN+rVV10", "starting_structure": "a calculated one from the Materials Project", "slab": {"atoms": 14, "thickness_A": 27.9, "surface_cell": {"a": 4.34, "b": 4.34, "gamma": 120.0}}}, "values": {"surface_energy_J_per_m2": 0.15, "cleavage_energy_meV_per_A2": 19.0, "ionisation_energy_eV": 5.08, "electron_affinity_eV": 4.28, "ionisation_energy_hse06_eV": 5.18, "electron_affinity_hse06_eV": 4.17, "gap_at_face_eV": 0.79, "tensile_surface_stress_averaged_over_directions_N_per_m": 0.2, "outer_atoms_move_out_from_slab_middle_A": {"Te": 0.0}}, "ground_state": {"method": "r²SCAN+rVV10", "program": "dft", "energy_above_hull_meV_per_atom": 22, "magnetic_order": "none"}, "notes_on_the_results": {"notes": ["The values leave out spin–orbit coupling, which takes the crystal's gap from 0.79 to 0.00 eV, and can move both band edges. If it inverts the bands, the real face may have states that cross the gap."]}, "run_times": {"this_property": ["The learned potential PET-OMat, first guess at the structure, which DFT may not use (7 atoms): 7 s on 4 vCPUs (AMD EPYC).", "The learned potential PET-OMat, screening and relaxations of candidate slabs (at most 128 atoms, 15 faces): 3.8 min on 16 vCPUs (AMD EPYC).", "r²SCAN+rVV10 relaxation in a fixed cell (7 atoms, 36 k-points, cell with vacuum, 5 steps): 30 s on 4 vCPUs (AMD EPYC).", "r²SCAN+rVV10 relaxation in a fixed cell (14 atoms, 36 k-points, cell with vacuum, 2 steps): 19 s on 16 vCPUs (AMD EPYC).", "r²SCAN+rVV10 single point, 4 runs: from 6 s (7 atoms, 16 k-points, cell with vacuum) to 25 s (14 atoms, 49 k-points, cell with vacuum) on 4 vCPUs (AMD EPYC), summing to 47 s.", "r²SCAN+rVV10 single point with band energies (14 atoms, 49 k-points, bands at 16 k-points, cell with vacuum): 45 s on 16 vCPUs (AMD EPYC).", "r²SCAN+rVV10 single point with band energies (7 atoms, 100 k-points, bands at 1 k-point): 7 s on 4 vCPUs (AMD EPYC).", "HSE06 single point with band energies (7 atoms, 100 k-points, bands at 9 k-points): 42 min on 16 vCPUs (Intel Xeon).", "HSE06 single point (7 atoms, 16 k-points, cell with vacuum): 33 s on 16 vCPUs (Intel Xeon).", "Together these used 13 vCPU-hours."]}}